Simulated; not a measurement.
{"formula": "Ru2CrSb", "space_group": "Fm-3m", "property": "magnetic moments under pressure", "method": {"name": "r²SCAN, from cells of slightly less and more volume with the shape and atoms relaxed, at 0 K", "program": "dft", "known_error": "In our tests of r²SCAN on three strongly magnetic metals, the net moment's fall with pressure was within 12% of the measured one in two of them, but three times too small in YFe₂, and in 29 crystals whose d ln m/d ln V was 1 or more, another meta-GGA found no magnetic order in half, and typically differed by a factor of two in the rest."}, "notes": ["The values leave out spin–orbit coupling.", "The remaining notes are on the crystal's structure and ground state.", "r²SCAN puts the magnetic metals Cr, Fe and Co too low in energy beside many of their compounds, so one that has been made can seem unstable, most of all where that element is among its competing phases.", "r²SCAN can give a metal moments that are too large, or that the real one lacks, and can choose the wrong order."], "caution": "The crystal's structure or ground state is in some doubt; see the notes after the results.", "values": {"log_moment_slope_with_log_volume": 0.68, "hydrostatic_bulk_modulus_GPa": 215}, "structure": {"cell": {"a": 6.208}, "sites": [["Ru", "8c", 0.25, 0.25, 0.25], ["Cr", "4a", 0, 0, 0], ["Sb", "4b", 0.5, 0.5, 0.5]], "relaxed_in": "r²SCAN", "starting_structure": "a calculated one from the Alexandria database"}, "ground_state": {"method": "r²SCAN", "program": "dft", "energy_above_hull_meV_per_atom": 4, "magnetic_order": "antiferromagnetic"}, "notes_on_the_results": {"notes": ["With 2% less and more volume (steps of 0.02 in ln V), and the shape and atoms relaxed, in the same magnetic order, the pressure changes by +4.52 and −4.08 GPa, which is a bulk modulus of 215 GPa.", "The integral of the spin density's size, which is 0.98 μB per atom, changes by −1.35% when squeezed and by +1.39% when stretched, so d ln m/d ln V is 0.68.", "The remaining notes are on the crystal's structure and ground state.", "In its magnetic order, a distortion strains the crystal by up to 0.2% and shifts atoms by up to 0.03 Å, which is averaged out in the structure that is given."]}, "run_times": {"this_property": ["r²SCAN relaxation in a fixed cell, 5 runs (8 atoms, 864 k-points, spin-polarised): from 13 s (1 step) to 23 s (3 steps) on 16 vCPUs (AMD EPYC), summing to 87 s."]}}